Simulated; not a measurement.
{"formula": "Ba2LaTaO6", "space_group": "P2_1/c", "property": "Seebeck coefficient against doping and temperature", "of": {"carriers": "holes"}, "method": {"name": "Boltzmann equation at a constant relaxation time, on HSE06's bands with spin–orbit coupling, as our own script fitted them to its levels and r²SCAN's", "program": "The DFT code and BoltzTraP2 26.3.1", "known_error": "In our only tests with gaps over 1 eV in r²SCAN, on three oxides and TiCoSb, whose gaps reach 2.2 eV, it fell short of all 14 measured coefficients, typically by a third. Our checks add no k-points between the lines that a note describes, so a value can occasionally be off by several times what they show, above all where many bands cross near an edge, as in a supercell."}, "notes": ["Each mass is that of one parabolic band with as many holes and the same conductivity or Seebeck coefficient.", "The values without an axis are for grains of all orientations side by side. In so low a symmetry the axes are the conductivity's principal ones, which are found anew at each doping and temperature.", "While one sign of carrier conducts, the coefficient depends on how the relaxation time changes with energy, and not on its length. The second set of values has scattering in proportion to the density of states, which in doped crystals missed measurements by more, nearly always falling short, and sometimes had the wrong sign.", "Doping only moves the Fermi level in the static crystal's bands, which is crude at 10²¹ per cm³. Phonon drag and polarons are left out, and whether the crystal can be so doped or so heated isn't calculated.", "The remaining notes are on the crystal's structure and ground state.", "In a wide-gap oxide of Ti, V, Nb, Ta, Mo or W, the gap in r²SCAN is typically 0 to 15% below the measured edge of absorption, by our tests."], "caution": "Some of these results are doubtful; see the notes after them.", "values": {"net_doping_per_cm3": [1e+18, 1e+19, 1e+20, 1e+21], "seebeck_coefficient_microvolt_per_K": {"300 K": [757, 558, 361, 170], "600 K": [829, 630, 432, 236], "900 K": [875, 676, 478, 282]}, "seebeck_coefficient_with_scattering_by_density_of_states_microvolt_per_K": {"300 K": [706, 508, 313, 138], "600 K": [795, 596, 398, 205], "900 K": [845, 646, 448, 253]}, "seebeck_coefficient_by_axis_microvolt_per_K": {"best conducting": {"300 K": [760, 561, 364, 170], "600 K": [825, 626, 428, 231], "900 K": [866, 668, 470, 273]}, "second": {"300 K": [761, 562, 365, 175], "600 K": [829, 631, 433, 236], "900 K": [null, null, null, null]}, "third": {"300 K": [746, 547, 350, 161], "600 K": [835, 637, 439, 246], "900 K": [894, 695, 497, 302]}}, "conductivity_over_relaxation_time_1e18_per_ohm_m_s": {"300 K": [0.0085, 0.085, 0.84, 7.7], "600 K": [0.0063, 0.063, 0.62, 5.9], "900 K": [0.0051, 0.051, 0.51, 4.9]}, "conductivity_over_relaxation_time_by_axis_1e18_per_ohm_m_s": {"best conducting": {"300 K": [0.01, 0.1, 1.0, 9.4], "600 K": [0.0075, 0.075, 0.74, 7.0], "900 K": [0.0059, 0.059, 0.59, 5.7]}, "second": {"300 K": [0.0094, 0.094, 0.92, 8.5], "600 K": [0.007, 0.07, 0.7, 6.7], "900 K": [null, null, null, null]}, "third": {"300 K": [0.0059, 0.059, 0.58, 5.1], "600 K": [0.0042, 0.042, 0.42, 4.0], "900 K": [0.0037, 0.037, 0.37, 3.6]}}, "fermi_level_below_the_valence_band_top_eV": {"300 K": [-0.17, -0.11, -0.05, 0.02], "600 K": [-0.39, -0.27, -0.15, -0.03], "900 K": [-0.63, -0.46, -0.28, -0.09]}, "conductivity_mass_in_electron_masses": {"300 K": [3.3, 3.3, 3.4, 3.7], "600 K": [4.5, 4.5, 4.5, 4.8], "900 K": [5.5, 5.5, 5.5, 5.7]}, "seebeck_mass_in_electron_masses": {"300 K": [7.7, 7.7, 7.7, 7.4], "600 K": [6.7, 6.7, 6.7, 6.5], "900 K": [6.4, 6.4, 6.4, 6.3]}, "highest_power_factor_over_relaxation_time_1e10_W_per_m_K2_s": {"300 K": 22, "600 K": 33, "900 K": 39}, "doping_at_that_power_factor_per_cm3": {"300 K": 9e+20, "600 K": 1e+21, "900 K": 1e+21}, "seebeck_coefficient_at_that_power_factor_microvolt_per_K": {"300 K": 176, "600 K": 236, "900 K": 282}, "gap_of_these_bands_eV": 5.08}, "structure": {"cell": {"a": 6.165, "b": 6.097, "c": 10.537, "beta": 125.15}, "sites": [["Ba", "4e", 0.2585, 0.0067, 0.752], ["La", "2a", 0, 0, 0], ["Ta", "2d", 0.5, 0, 0.5], ["O", "4e", 0.2029, 0.0045, 0.2737], ["O", "4e", 0.3053, 0.7222, 0.0387], ["O", "4e", 0.3227, 0.2395, 0.5391]], "relaxed_in": "r²SCAN", "starting_structure": "a calculated one from the Materials Project"}, "ground_state": {"method": "r²SCAN", "program": "dft", "energy_above_hull_meV_per_atom": 0, "magnetic_order": "none"}, "notes_on_the_results": {"notes": ["The bands are r²SCAN's, corrected by a fit to HSE06's own levels at 36 k-points. Near the edges the fit misses a point that is left out of it by about 5 meV, on average.", "The bands have a gap of 5.08 eV, against a gap of 4.11 eV in r²SCAN with spin–orbit coupling. HSE06 places f bands only roughly, so these results would be unreliable if the narrow f bands of La lay near a band edge, which this calculation doesn't tell.", "Within 0.3 eV of their top, the valence bands have maxima at a point near k = (0.4, 0.35, −0.32) (4 valleys), at the zone-boundary point k = (0.5, 0.5, −0.5) (one valley, shared by 2 bands, 0.13 eV lower), at Γ (one valley, 0.14 eV lower), at the zone-boundary point k = (0, 0, 0.5) (one valley, 0.18 eV lower) and further off at other points. Here k is in the reciprocal axes of the conventional cell. Valleys with a barrier of under 15 meV between them count as one. Where two bands cross, the interpolation can make the crossing look like a valley.", "The sums count the calculated bands' states within 1.2 eV of the band edges, with BoltzTraP2's limit on the Fermi function's argument (fd._FD_XMAX) set to 60. For the second set, our script finds the mean squared velocity at each energy in bins of 0.005 meV, on up to eight randomly shifted k-meshes.", "BoltzTraP2 interpolated the bands from 721 k-points that symmetry leaves distinct, and misses further points near the edges by about 2 meV. The crystal's lattice planes lie up to 8.6 Å apart, so each k-point near a band edge was put on a line of 12 across the zone, at right angles to those planes. As a check, the sums were repeated with lines of half as many, and with a Fourier series that is smoother from one line to the next, each time with other random shifts. That changes the given tables of Seebeck coefficients and conductivities by 5% or less, with a coefficient's size taken as at least 86 μV/K and at most 500. Any that it changes by over 5%, or doesn't give, is null, as is an axis's coefficient wherever its conductivity is. So is any mass or power factor that rests on one, or itself changes by over 10%, or whose best doping isn't settled.", "The highest power factor is sought among the dopings of 10¹⁷ to 10²¹ per cm³ that give the coefficient the carriers' own sign, and leave the Fermi level within 0.5 eV of the gap. At 600 and 900 K it is still rising at one of those limits."]}, "run_times": {"this_property": ["r²SCAN+SOC single point with band energies, 9 runs (20 atoms, 36 k-points): from 13 s (bands at 4 k-points) to 53 s (bands at 62 k-points) on 16 vCPUs (AMD EPYC), summing to 5.8 min.", "Gaussian-process model of a hybrid's correction to the bands, 3 runs: 3 s each on 4 vCPUs (AMD EPYC), summing to 9 s.", "HSE06+SOC single point with band energies, 2 runs (20 atoms, 12 k-points, light settings): 2.2 min (bands at 12 k-points) and 2.8 min (bands at 18 k-points) on 16 vCPUs (AMD EPYC).", "r²SCAN+SOC single point with band energies, 5 runs (20 atoms, 36 k-points): from 58 s (bands at 84 k-points) to 2.5 min (bands at 85 k-points) on 16 vCPUs (Intel Xeon), summing to 7.8 min.", "BoltzTraP2, band interpolation and Boltzmann transport, 3 runs (20 atoms, 24 bands): from 39 s to 54 s (both of those: 721 irreducible k-points) on 4 vCPUs, summing to 2.4 min.", "BoltzTraP2, band interpolation and search for valleys (20 atoms, 24 bands, 306 irreducible k-points): 6 s on 4 vCPUs (Intel Xeon).", "Together these used 5.2 vCPU-hours."]}}